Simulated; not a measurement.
{"formula": "Co2Rh4GaAl", "space_group": "P4/mmm", "property": "magnetic ground state among collinear orders", "method": {"name": "r²SCAN", "program": "dft", "known_error": "On metals of V to Ni other than oxides and halides in our tests, it told rightly whether a magnet has a net moment or is an antiferromagnet in 82 of 96, made strong magnets' net moments 14% too large on average, and gave moments to 13 of 22 that have no magnetic order. Its competing phases and elements may have used any of our builds. Put on one zero, their energies agreed within 0.13 meV per atom in nine of ten, but about one magnetic run in fifty ended in another state."}, "notes": ["The moments are spins alone, and a site's is that within a sphere whose radius is about 0.4 of its atom's shortest bond.", "A label such as Co1 counts that element's sites, in the structure's order.", "Moments that are too large can reverse the polarisation's sign, as they do in iron.", "r²SCAN puts the magnetic metals Cr, Fe and Co too low in energy beside many of their compounds, so one that has been made can seem unstable, most of all where that element is among its competing phases.", "In our tests r²SCAN made most magnetic metals' net moments too large, a few by over half. A weak moment can be several times too large, and even a large one may not be real."], "caution": "Some of these results are doubtful; see the notes after them.", "structure": {"cell": {"a": 4.212, "c": 5.904}, "sites": [["Co", "1a", 0, 0, 0], ["Co", "1d", 0.5, 0.5, 0.5], ["Rh", "4i", 0, 0.5, 0.2475], ["Ga", "1b", 0, 0, 0.5], ["Al", "1c", 0.5, 0.5, 0]], "relaxed_in": "r²SCAN", "starting_structure": "a calculated one from the Open Quantum Materials Database"}, "values": {"magnetic_order": "ferromagnetic", "kind_of_order_is_decided_in_this_method": true, "net_moment_μB_per_formula_unit": 6.02, "magnetisation_T": 0.67, "site_moments_μB": {"Co1": 2.29, "Co2": 2.09, "Rh": 0.51, "Ga": -0.04}, "spin_polarisation_at_fermi_level_percent": -49, "list_of_orders": [{"order": "parallel spins", "energy_meV_per_magnetic_atom": 0}, {"order": "spins opposed in half of the Co1–Co2 pairs at 4.19 Å, none of the Co1–Co1 pairs at 4.21 Å and none of the Co2–Co2 pairs at 4.21 Å", "energy_meV_per_magnetic_atom": 98}, {"order": "spins opposed in half of the Co1–Co2 pairs at 4.19 Å, none of the Co1–Co1 pairs at 4.21 Å and all of the Co2–Co2 pairs at 4.21 Å", "energy_meV_per_magnetic_atom": 98}, {"order": "spins opposed in all of the Co1–Co2 pairs at 4.19 Å, none of the Co1–Co1 pairs at 4.21 Å and none of the Co2–Co2 pairs at 4.21 Å", "energy_meV_per_magnetic_atom": 119}]}, "ground_state": {"method": "r²SCAN", "program": "dft", "energy_above_hull_meV_per_atom": 20}, "notes_on_the_results": {"notes": ["By their coarse meshes of k-points, the list's energies can be several meV off.", "The polarisation is averaged over about 0.1 eV, and is negative since it favours the minority spin.", "This is the lowest state found from 12 collinear starts. The list's distances and energies, per Co, are from rougher runs with fewer k-points, on the structure relaxed from parallel spins. With the two compared states relaxed and with the full k-points, the best other state of short period (spins opposed in all of the Co1–Co2 pairs at 4.19 Å, none of Co1–Co1 at 4.21 Å and none of Co2–Co2 at 4.21 Å) lies 129 meV per Co higher. An order that turns over less often, as with two layers up and two down, or unevenly, as with one spin in four, lies closer to parallel spins, at +98 meV per Co in the rougher runs, but isn't counted as the best other state. At least one more order whose period is longer than the shortest in its direction lies closer too, and isn't counted either. The list leaves out further states, from +101 up."]}}